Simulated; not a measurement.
{"conductor": "CoAl (CsCl type)", "space_group": "Pm-3m (221)", "shape": "a free-standing wire along [100]", "atoms_in_the_bare_cut's_repeat": "Al6Co6", "nominal_diameter_nm_at_PBEsol's_lattice": 0.78, "series": ["The wires of CoAl (CsCl type) along [100]", "Conductors' bare wires of about 0.8 nm in diameter"], "about": "The ballistic conductance counts the channels that are open along the current, with the atoms at rest. It's the most that this perfect periodic structure could pass, with ideal contacts, and isn't a resistivity: a real line conducts far less once it's longer than a mean free path, and roughness can scatter its surface's states most.", "method": "Plane-wave PAW DFT in VASP, in PBEsol, r²SCAN and RPBE, at 450 eV, with the datasets Al and Co, about 11 Å of vacuum and no dipole correction. The structure is PBEsol's, and in r²SCAN and RPBE it's scaled evenly to that method's own bulk volume, without being relaxed again. The self-consistent run, which gives the work function, has a Gaussian smearing of 0.06 eV, and k-points that span 60 Å or more. In its fixed potential we took the bands and their slopes at 86 k-points in PBEsol, on a mesh that is 4 times as fine near the Fermi level. Our own script then continued each level linearly across its cell of that mesh, found the chemical potential at 300 K, and averaged the number of open channels over the electrons' energies. The bulk's values are calculated likewise, along the same direction. The nominal diameter and cross-section are those of a cylinder that holds the conductor's atoms at the bulk's mean volume for an atom. The excess energy is at 0 K, over as much of the bulk crystal as its atoms make. 1 fΩ m² is 10⁻¹⁵ Ω m², and one quantum is 77.5 µS.", "structure_found_by": "Of the round cuts of about this diameter through the crystal, we took the one that breaks the fewest bonds for its girth and keeps near the formula, by a count of bonds and not by DFT. It keeps PBEsol's bulk lattice along its axis, in the shortest repeat. PBEsol relaxed all its atoms, both as cut and from a shaken start with no symmetry. The shaken one ended no lower, to within 5 meV, so PBEsol then relaxed the other. Longer repeats and other packings weren't searched, so it needn't be the lowest form, and a real wire might reconstruct or break up. PBEsol's relaxation has 0.1 eV of smearing, and k-points that span 40 Å or more. With those it also tried a start with parallel moments and one with mixed signs. No moment of 0.1 μB stayed that lowers the cell by 3 meV, so the final runs start with no spin. PBEsol was also searched again with its final run's settings, from parallel and mixed moments, and the lowest settled state is taken if it's over 3 meV lower, in that method alone and with no further relaxation.", "tests": "Our sums gave free electrons' exact conductance within 1% in one, two and three dimensions, but they can miscount at a node or a small gap, usually upwards, unless the mesh there is very fine. Several metals' bulk conductances are within about 1% of those that a second code, our DFT code, gave by another method, and CoSi's and CuAl2's within 3%. A finer mesh moved most tested bulks' by at most about 1%. In six wires, of Cu, Ru, Mo, NiAl, CoSi and NbAs, a cutoff of 600 eV, 5 Å more vacuum or denser k-points in the self-consistent run moved r²SCAN's conductance by at most 1.3%, its excess energy by 0.2% and its work function by 0.09 eV (2%). Two other settings matter more. ", "lab_check": "The conductance hasn't been checked against measurements. The work functions missed our check, on 24 clean faces of ten elements, in films of 1.5 nm or more, against Derry, Kern and Worth's recommended values (as arXiv:1902.07811 quotes them). On average r²SCAN's were 0.28 eV (5.9%) off, PBEsol's 0.20 eV (4.2%) and RPBE's 0.41 eV (8.7%), mostly too low, where our mark was 5%. Their changes between faces were 38 to 43% off, against a mark of 35%, though about 89% had the right sign.", "results": {"PBEsol": {"ballistic_conductance_along": {"[100]": {"in_quanta_of_2e2_over_h": 7.01, "per_area_of_the_cross_section_per_fOhm_m2": 1.14, "the_bulk's_per_fOhm_m2": 0.486, "over_the_bulk's": 2.34, "quanta_with_the_chemical_potential_shifted_by_eV": {"-0.2": 7.83, "-0.1": 7.9, "+0.1": 6.17, "+0.2": 4.39}, "conductivity_over_the_bulk's_if_all_states_had_one_lifetime": 1.8}}, "density_of_states_at_the_chemical_potential_per_eV_and_atom_of_the_conductor": 0.654, "the_bulk's_density_of_states": 0.343, "work_function_eV": 4.33, "excess_energy_eV_per_atom": 1.03, "excess_energy_per_nominal_surface_J_m2": 2.86}, "r²SCAN": {"lengths_scaled_by": 0.9994, "ballistic_conductance_along": {"[100]": {"in_quanta_of_2e2_over_h": 6.5, "per_area_of_the_cross_section_per_fOhm_m2": 1.05, "the_bulk's_per_fOhm_m2": 0.416, "over_the_bulk's": 2.53, "quanta_with_the_chemical_potential_shifted_by_eV": {"-0.2": 7.93, "-0.1": 7.14, "+0.1": 5.23, "+0.2": 4.97}, "conductivity_over_the_bulk's_if_all_states_had_one_lifetime": 2.12}}, "density_of_states_at_the_chemical_potential_per_eV_and_atom_of_the_conductor": 0.569, "the_bulk's_density_of_states": 0.299, "work_function_eV": 4.32, "excess_energy_eV_per_atom": 1.028, "excess_energy_per_nominal_surface_J_m2": 2.86}, "RPBE": {"lengths_scaled_by": 1.0172, "ballistic_conductance_along": {"[100]": {"in_quanta_of_2e2_over_h": 6.93, "per_area_of_the_cross_section_per_fOhm_m2": 1.08, "the_bulk's_per_fOhm_m2": 0.467, "over_the_bulk's": 2.32, "quanta_with_the_chemical_potential_shifted_by_eV": {"-0.2": 8.07, "-0.1": 7.4, "+0.1": 5.7, "+0.2": 4.3}, "conductivity_over_the_bulk's_if_all_states_had_one_lifetime": 1.8}}, "density_of_states_at_the_chemical_potential_per_eV_and_atom_of_the_conductor": 0.671, "the_bulk's_density_of_states": 0.374, "work_function_eV": 4.16, "excess_energy_eV_per_atom": 0.867, "excess_energy_per_nominal_surface_J_m2": 2.33}}, "agreement_on_the_conductance_per_area": {"[100]": {"range_across_methods_as_percent_of_their_mean": 7, "it_is": "above the bulk's in every method"}}, "inside_the_wire": {"about": "In PBEsol. The shares of the conductance along [100] weigh each state by its projections on the atoms' spheres, which favour d orbitals.", "a_bond_joins_atoms_of_the_ideal_cut_within_A": 2.93, "percent_of_the_bulk's_bonds_lost": 31, "mean_change_in_a_bond's_length_percent": -1.2, "widest_distance_across_between_nuclei_A": 6.9, "percent_of_atoms_that_lost_a_bond": 83, "percent_of_the_conductance_on_those": 84}, "structure_in_PBEsol": {"repeat_A": [[2.8232, 0.0, 0.0]], "currents'_directions": {"[100]": [1.0, 0.0, 0.0]}, "atoms_A": [["Co", 0.0, 3.829, 7.16], ["Al", 1.412, 5.229, 8.56], ["Al", 1.412, 5.36, 5.732], ["Al", 1.412, 2.401, 8.691], ["Co", 0.0, 6.597, 7.198], ["Co", 0.0, 3.868, 9.927], ["Al", 1.412, 2.381, 5.712], ["Co", 0.0, 3.867, 4.565], ["Co", 0.0, 1.234, 7.198], ["Co", 0.0, 6.641, 9.971], ["Al", 1.412, 7.949, 8.575], ["Al", 1.412, 5.245, 11.28]]}, "run_times": ["PBEsol relaxation of a bulk crystal, in VASP (2 atoms): 5 s on 16 vCPUs (AMD EPYC).", "PBEsol bands of a bulk crystal, in VASP (2 atoms): 82 s on 16 vCPUs (AMD EPYC).", "r²SCAN relaxation of a bulk crystal, in VASP, 2 runs (2 atoms): 16 to 30 s each on 16 vCPUs (AMD EPYC).", "r²SCAN bands of a bulk crystal, in VASP (2 atoms): 194 s on 16 vCPUs (AMD EPYC).", "RPBE relaxation of a bulk crystal, in VASP, 2 runs (2 atoms): 6 to 12 s each on 16 vCPUs (AMD EPYC).", "RPBE bands of a bulk crystal, in VASP (2 atoms): 70 s on 16 vCPUs (AMD EPYC).", "PBEsol relaxation of a wire, in VASP, 3 runs (12 atoms): 45 to 159 s each on 16 vCPUs (AMD EPYC).", "PBEsol single point of a wire, in VASP, 4 runs (12 atoms): 107 to 405 s each on 16 vCPUs (AMD EPYC, Intel Xeon).", "PBEsol bands of a wire, in VASP (12 atoms): 326 s on 16 vCPUs (AMD EPYC).", "PBEsol single point of a bulk crystal, in VASP (2 atoms): 11 s on 16 vCPUs (Intel Xeon).", "r²SCAN bands of a wire, in VASP (12 atoms): 757 s on 16 vCPUs (Intel Xeon).", "r²SCAN single point of a bulk crystal, in VASP (2 atoms): 35 s on 16 vCPUs (AMD EPYC).", "RPBE bands of a wire, in VASP (12 atoms): 2,050 s on 16 vCPUs (Intel Xeon).", "RPBE single point of a bulk crystal, in VASP (2 atoms): 20 s on 16 vCPUs (AMD EPYC)."]}